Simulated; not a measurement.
{"formula": "Cr2Rh3Ir3", "space_group": "Pm", "property": "electric field gradients and quadrupole couplings", "method": {"name": "r²SCAN", "program": "dft", "known_error": "These runs use the DFT code's usual PAW data, as the ground state did."}, "notes": ["The gradients are for atoms at rest. Vzz is the tensor's principal value of largest size. A coupling is the size of eQVzz/h, for the isotope's tabulated quadrupole moment Q (Stone, IAEA, INDC(NDS)-0833, 2021). A site's number counts its element's sites in the structure's order.", "Spin–orbit coupling is left out, which can move the gradients at and beside Ir. In our tests it moved some heavy elements' by next to nothing, and Bi's in Bi₂Se₃ by over half.", "The gradients are those of the magnetic state, whose order, uneven filling of the orbitals or slight distortion can give a site a gradient or an asymmetry that the structure's symmetry forbids. Where it makes a site's atoms differ, the largest is given. An NQR line leaves out the hyperfine field of that order, which would split it.", "The remaining notes are on the crystal's structure and ground state.", "r²SCAN puts the magnetic metals Cr, Fe and Co too low in energy beside many of their compounds, so one that has been made can seem unstable, most of all where that element is among its competing phases.", "r²SCAN can give a metal moments that are too large, or that the real one lacks, and can choose the wrong order."], "caution": "Some of these results are doubtful; see the notes after them.", "structure": {"cell": {"a": 5.393, "b": 4.303, "c": 5.404, "beta": 119.82}, "sites": [["Cr", "1a", 0, 0, 0], ["Cr", "1b", 0.3354, 0.5, 0.672], ["Rh", "1a", 0.0035, 0, 0.5032], ["Rh", "1a", 0.4988, 0, 0.5044], ["Rh", "1b", 0.8367, 0.5, 0.1686], ["Ir", "1a", 0.5, 0, 0.9993], ["Ir", "1b", 0.3314, 0.5, 0.1684], ["Ir", "1b", 0.8356, 0.5, 0.6723]], "relaxed_in": "r²SCAN", "starting_structure": "a calculated one from the Open Quantum Materials Database"}, "values": {"sites": {"Cr1": {"Vzz_1e21_V_per_m2": 0.67, "asymmetry": 0.83, "isotope": "53Cr", "quadrupole_coupling_size_MHz": 2.42, "highest_NQR_line_MHz": 1.34}, "Cr2": {"Vzz_1e21_V_per_m2": 0.38, "asymmetry": 0.86, "isotope": "53Cr", "quadrupole_coupling_size_MHz": 1.37, "highest_NQR_line_MHz": 0.766}, "Rh1": {"Vzz_1e21_V_per_m2": 1.04, "asymmetry": 0.36}, "Rh2": {"Vzz_1e21_V_per_m2": 1.0, "asymmetry": 0.34}, "Rh3": {"Vzz_1e21_V_per_m2": -1.28, "asymmetry": 0.17}, "Ir1": {"Vzz_1e21_V_per_m2": 3.82, "asymmetry": 0.92, "Vzz_axis": "at 82° to its shortest bond (to Cr)", "isotope": "191Ir", "quadrupole_coupling_size_MHz": 75.4, "highest_NQR_line_MHz": 42.6}, "Ir2": {"Vzz_1e21_V_per_m2": 2.64, "asymmetry": 0.54, "Vzz_axis": "at 84° to its shortest bond (to Cr)", "isotope": "191Ir", "quadrupole_coupling_size_MHz": 52.0, "highest_NQR_line_MHz": 27.3}, "Ir3": {"Vzz_1e21_V_per_m2": -4.09, "asymmetry": 0.97, "isotope": "191Ir", "quadrupole_coupling_size_MHz": 80.8, "highest_NQR_line_MHz": 46.3}}}, "ground_state": {"method": "r²SCAN", "program": "dft", "energy_above_hull_meV_per_atom": 33, "magnetic_order": "antiferromagnetic", "kind_of_order_is_decided_in_this_method": false}, "notes_on_the_results": {"notes": ["At Ir2, a coarser mesh of k-points changes the gradient by 6%.", "At Ir3, a coarser mesh of k-points changes the gradient by 6%.", "By Löwdin's projections in the DFT code, Ir1's d orbitals hold 7.88 electrons, and dxy + dx²−y² − (dxz + dyz)/2 − dz² is −0.02, with z along the axis of Vzz; Ir2's d orbitals hold 7.87 electrons, and dxy + dx²−y² − (dxz + dyz)/2 − dz² is −0.02, with z along the axis of Vzz; Ir3's d orbitals hold 7.89 electrons, and dxy + dx²−y² − (dxz + dyz)/2 − dz² is +0.02, with z along the axis of Vzz. These counts move charge from anions to cations, so they compare only between sites with like neighbours, and to about 0.03 electron. A positive imbalance makes Vzz more positive, but uneven p orbitals, which aren't counted, often outweigh it.", "The gradient at Ir1, Ir2 and Ir3 is less sure than the known error says.", "At Cr1, Cr2, Rh1, Rh2 and Rh3, a coarser mesh of k-points may change the gradient by up to a quarter, or by 0.04 × 10²¹ V/m² where it is small.", "Where the asymmetry is near 1, Vzz's sign and axis say little.", "The remaining notes are on the crystal's structure and ground state.", "Another structure of this formula, one from our own calculations in space group Amm2, lies 7 meV per atom below the crystal.", "The magnetic order is undecided, since the lowest states are too close to rank with confidence.", "In its magnetic order, a distortion shifts atoms by up to 0.02 Å, which is averaged out in the structure that is given."]}, "run_times": {"this_property": ["r²SCAN single point with electric field gradients (16 atoms, 960 k-points, spin-polarised): 8.1 min on 60 vCPUs (Intel Xeon).", "r²SCAN single point with electric field gradients on a coarser k-mesh as a check (16 atoms, 405 k-points, spin-polarised): 6.2 min on 16 vCPUs (Intel Xeon).", "r²SCAN single point (16 atoms, 432 k-points, spin-polarised): 6.7 min on 16 vCPUs (AMD EPYC).", "Together these used 12 vCPU-hours."]}}